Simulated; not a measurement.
{"formula": "GaIrSe3", "space_group": "P2_1/m", "property": "effective masses", "method": {"name": "r²SCAN+rVV10 without spin–orbit coupling or phonons, as the bare bands' conductivity masses, averaged over each edge's carriers at 300 K", "program": "The DFT code and BoltzTraP2 26.3.1"}, "notes": ["The layers lie in the ab plane.", "A carrier's mass is the harmonic mean over directions.", "The distance to the next band is the least at one k-point, among the states within 0.1 eV of the edge.", "Spin–orbit coupling on its heavy atoms can change the masses markedly.", "Coordinates of k are in the reciprocal axes of the conventional cell."], "caution": "Some of these results are doubtful; see the notes after them.", "values": {"electron_mass_mₑ": 1.1, "electron_masses_by_direction_mₑ": {"along b": 0.58, "at 2° from a": 1.4, "at 2° from the normal to the ab plane": 3.5}, "electron_mass_within_layers_mₑ": 0.81, "electron_density_of_states_mass_mₑ": 1.8, "effective_density_of_conduction_states_at_300_K_per_cm3": 5.9e+19, "conduction_bottom_at": "near k = (0.01, 0, −0.2)", "distance_to_the_next_conduction_band_eV": 0.84, "hole_mass_mₑ": 1.2, "hole_masses_by_direction_mₑ": {"at 9° from [101]": 0.92, "at 14° from [10−1]": 1.3, "along b": 1.3}, "hole_mass_within_layers_mₑ": 1.2, "hole_density_of_states_mass_mₑ": 1.7, "effective_density_of_valence_states_at_300_K_per_cm3": 5.4e+19, "valence_top_at": "zone-boundary point k = (0.5, 0, −0.5)", "distance_to_the_next_valence_band_eV": 0.29}, "structure": {"cell": {"a": 6.401, "b": 3.769, "c": 9.602, "beta": 97.42}, "sites": [["Ga", "2e", 0.026, 0.25, 0.2502], ["Ir", "2e", 0.4542, 0.25, 0.8289], ["Se", "2e", 0.1433, 0.25, 0.6485], ["Se", "2e", 0.3968, 0.25, 0.2991], ["Se", "2e", 0.7102, 0.25, 0.0528]], "relaxed_in": "r²SCAN+rVV10", "starting_structure": "a calculated one from the Alexandria database"}, "ground_state": {"method": "r²SCAN+rVV10", "program": "dft", "energy_above_hull_meV_per_atom": 88, "magnetic_order": "none"}, "notes_on_the_results": {"notes": ["HSE06 puts the conduction bottom at Γ, so the electrons' masses may differ from these.", "The gap of these bands, 0.90 eV, is well under HSE06's with spin–orbit coupling, 1.53, so their edges may be other states than the real ones, or have other shapes.", "The remaining notes are on the crystal's structure and ground state.", "Another structure of this formula, one built by analogy with a form of GaRhSe₃, in space group Pnma, lies 64 meV per atom below the crystal.", "At its size, the gap in r²SCAN+rVV10 is typically 20 to 40% too narrow, by our tests, and can be under half the real one."], "on_the_method": {"known_error": "These bands' gap is far from HSE06's, which our tests don't cover, and a light band's mass can then be off by a factor of two or more."}}, "run_times": {"this_property": ["r²SCAN+rVV10 single point with band energies, 5 runs (10 atoms, 100 k-points): from 7 s (bands at 72 k-points) to 27 s (bands at 320 k-points) on 16 vCPUs, summing to 83 s.", "r²SCAN+rVV10 single point with band energies (10 atoms, 100 k-points, bands at 1 k-point): 13 s on 4 vCPUs (Intel Xeon).", "BoltzTraP2, band interpolation and Boltzmann transport (10 atoms, 5 bands, 583 irreducible k-points): 10 s on 4 vCPUs (AMD EPYC).", "Together these used 24 vCPU-minutes."]}}